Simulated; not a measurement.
{"formula": "Ca2Pt5Cu2In", "space_group": "P4/mbm", "property": "relaxed structure and formation energy", "method": {"name": "r²SCAN", "program": "our DFT code", "known_error": "On alloys and other crystals with few anions or none in our tests, it missed measured formation enthalpies by 0.05 eV per atom and volumes by 1.5% on average. Its competing phases and elements may have used any of our builds. Put on one zero, their energies agreed within 0.13 meV per atom in nine of ten, but about one magnetic run in fifty ended in another state."}, "notes": ["A learned potential took the relaxation's first steps, and DFT finished it. No distortion of lower symmetry was looked for, except any that an order of spins or orbitals brings, so the crystal may be unstable against one.", "The values with spin–orbit coupling rest on a further run, with no atom moved. All the others leave it out. In our tests on six compounds, our DFT code and VASP differed by 0.01 eV per atom on average in the coupling's effect on the formation energy.", "The hull is built from a list of measured and predicted phases of these elements, in the same method. Most of those were relaxed by a learned potential and then loosely by DFT, which in a few left the potential's cell as it was.", "In our tests the cohesive energies of 22 transition metals missed by 0.4 eV per atom on average, and a compound carries its elements' errors in proportion.", "The states at the Fermi level are averaged over about 0.1 eV.", "A label such as Pt1 counts that element's sites, in the structure's order.", "The formation energy is relative to fcc Ca, fcc Pt, fcc Cu and tetragonal In.", "Our list of phases has no other structure of this formula, so none was compared."], "values": {"formation_energy_eV_per_atom": -0.703, "energy_above_hull_meV_per_atom": 38, "cohesive_energy_eV_per_atom": 4.98, "band_gap_eV": 0.0, "states_at_fermi_level_per_eV_per_atom": 0.39, "unenhanced_sommerfeld_coefficient_mJ_per_K2_per_mol_of_atoms": 0.91, "density_g_per_cm3": 12.59, "volume_Å3_per_atom": 17.12, "magnetic_order": "none", "formation_energy_with_spin_orbit_eV_per_atom": -0.669, "band_gap_with_spin_orbit_eV": 0.0, "states_at_fermi_level_with_spin_orbit_per_eV_per_atom": 0.41, "dimensions_of_bonding": 3, "is_polar": false, "nearest_neighbours_Å": {"Pt–Cu": 2.54, "Ca–Cu": 2.68, "Pt–In": 2.84}, "neighbours": {"Ca": "3 Cu (1 at 2.68 and 2 at 2.83 Å), 10 Pt (2 at 3.03, 4 at 3.12 and 4 at 3.18 Å) and 2 In at 3.46 Å", "Pt1": "4 Cu at 2.54 Å, 4 Pt at 2.79 Å and 4 Ca at 3.03 Å", "Pt2": "2 Cu at 2.56 Å, 4 Pt (1 at 2.79, 2 at 2.92 and 1 at 2.95 Å), 2 In at 2.84 Å and 4 Ca (2 at 3.12 and 2 at 3.18 Å)", "Cu": "6 Pt (2 at 2.54 and 4 at 2.56 Å) and 3 Ca (1 at 2.68 and 2 at 2.83 Å)", "In": "8 Pt at 2.84 Å and 4 Ca at 3.46 Å"}, "shortest_distances_of_other_pairs_Å": {"Cu–Cu": 3.24, "Cu–In": 3.72, "Ca–Ca": 3.9, "In–In": 3.9}, "lowest_mixture_of_other_formulas": [{"formula": "CaPt2", "space_group": "Fd-3m", "share_of_atoms": 0.6, "formation_energy_eV_per_atom": -1.024, "structure_is_from": "the Materials Project"}, {"formula": "PtCu7", "space_group": "Fm-3m", "share_of_atoms": 0.229, "formation_energy_eV_per_atom": -0.088, "structure_is_from": "Alexandria"}, {"formula": "PtIn2", "space_group": "Fm-3m", "share_of_atoms": 0.086, "formation_energy_eV_per_atom": -0.608, "structure_is_from": "the Materials Project"}, {"formula": "PtIn", "space_group": "P6_3/mmc", "share_of_atoms": 0.086, "formation_energy_eV_per_atom": -0.626, "structure_is_from": "OQMD"}], "energy_above_that_mixture_meV_per_atom": 38}, "structure": {"cell": {"a": 9.368, "c": 3.902}, "sites": [["Ca", "4g", 0.1752, 0.6752, 0], ["Pt", "2c", 0, 0.5, 0.5], ["Pt", "8j", 0.0675, 0.2099, 0.5], ["Cu", "4g", 0.3777, 0.8777, 0], ["In", "2a", 0, 0, 0]], "relaxed_in": "r²SCAN", "before_relaxation": {"source": "a calculated one from the Alexandria database", "space_group": "P4/mbm", "cell": {"a": 9.436, "c": 3.964}, "sites": [["Ca", "4g", 0.1753, 0.6753, 0], ["Pt", "2c", 0, 0.5, 0.5], ["Pt", "8j", 0.0678, 0.2097, 0.5], ["Cu", "4g", 0.3783, 0.8783, 0], ["In", "2a", 0, 0, 0]]}}, "notes_on_the_results": {"notes": ["No lower state came from starting with parallel spins."]}, "run_times": {"relaxation_and_ground_state": ["The learned potential PET-MAD, first guess at the structure, which DFT may not use (20 atoms): 10 s on 4 vCPUs (Intel Xeon).", "Our DFT code, r²SCAN single point, 4 runs (20 atoms): from 26 s (90 k-points, light settings) to 49 s (90 k-points, spin-polarised, light settings) on 4 vCPUs (Intel Xeon), summing to 2.6 min.", "Our DFT code, r²SCAN single point (20 atoms, 252 k-points): 22 s on 16 vCPUs (Intel Xeon).", "Our DFT code, r²SCAN relaxation (20 atoms, 108 k-points, 5 steps): 7 s on 16 vCPUs (AMD EPYC).", "Our DFT code, r²SCAN single point with band energies (20 atoms, 126 k-points, bands at 96 k-points): 20 s on 16 vCPUs (AMD EPYC).", "Our DFT code, r²SCAN single point with density of states (20 atoms, 72 k-points, 576-point k-mesh for the density of states): 11 s on 16 vCPUs (AMD EPYC).", "Our DFT code, r²SCAN+SOC single point with density of states (20 atoms, 72 k-points, 576-point k-mesh for the density of states): 96 s on 16 vCPUs (Intel Xeon).", "Together these used 53 vCPU-minutes."]}}